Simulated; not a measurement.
{"formula": "Y2PtGa", "space_group": "P2_1/m", "property": "optical response and colour of a metal", "method": {"name": "r²SCAN", "program": "dft", "known_error": "In our tests on 21 metals, its reflectance near 633 nm missed the measured one by 4 percentage points in the median, but by 19 to 28 in copper, TiN and AuAl₂, and in an earlier test by 38 in VN."}, "notes": ["The spectrum is that of independent particles, without local fields or spin–orbit coupling. The free electrons' damping isn't calculated, but taken as 0.1 eV. The transitions between bands are smeared by 0.1 eV, and their lifetimes, which would smooth peaks and dips, are left out.", "A reflectance is a flat surface's at normal incidence, and the colour is that of its mirror reflection in daylight. They and ε are means over polarisations. The film is free-standing and has that mean ε, and the sunlight is AM1.5G. The sphere is far smaller than the wavelength, and a value for a range is a mean over photon energy.", "The lowest plasmon is taken as the first energy at which ε₁ rises through zero with an ε₂ under 2, or under 5 if that zero is sharp. The strongest peak of energy loss can lie far higher. Over 8 eV ε₁ often grazes zero, so the plasmon can be many eV wide, and another zero could have counted. Its energy hasn't been tested against measurement."], "structure": {"cell": {"a": 5.883, "b": 4.401, "c": 7.64, "beta": 111.98}, "sites": [["Y", "2e", 0.1793, 0.25, 0.4132], ["Y", "2e", 0.7273, 0.25, 0.9339], ["Pt", "2e", 0.1522, 0.25, 0.7904], ["Ga", "2e", 0.6172, 0.25, 0.2927]], "relaxed_in": "r²SCAN", "starting_structure": "a calculated one from the Alexandria database"}, "values": {"unscreened_plasma_energy_of_free_electrons_eV": 3.13, "least_unscreened_plasma_energy_over_polarisations_eV": 2.57, "polarisation_of_plasmon_and_onset": "in the direction in which the crystal conducts best", "lowest_plasmon_eV": 12.97, "interband_onset_eV": null, "reflectance_percent": {"450 nm": 42, "550 nm": 55, "633 nm": 58, "650 nm": 58}, "permittivity_at_633_nm": {"ε1": -5.4, "ε2": 15}, "interband_ε2": {"0.5 eV": 50, "0.75 eV": 51, "1 eV": 43, "1.25 eV": 28, "1.5 eV": 19, "2 eV": 15, "3 eV": 6.2, "5 eV": 8.6}, "plasmonic_quality_−ε1/ε2_at_633_nm": 0.35, "colour_CIELAB": {"L*": 79, "a*": -3, "b*": 13, "C*": 13}, "sunlight_absorbed_by_an_opaque_piece_percent": 42, "daylight_through_a_10_nm_film_percent": 34, "width_of_hyperbolic_range_eV": 0.0, "absorption_of_a_small_sphere_in_water_um2_per_um3": {"400 to 700 nm": 27, "700 to 1350 nm": 5.9}, "mean_interband_ε2_from_800_to_2500_nm": 38}, "ground_state": {"method": "r²SCAN", "program": "dft", "energy_above_hull_meV_per_atom": 28, "magnetic_order": "none"}, "notes_on_the_results": {"notes": ["The free electrons' plasma energy is 3.13 eV (3.5 at 53° from a, 3.3 along b and 2.6 at 31° from c). The plasmon is given for light polarised in the direction in which the crystal conducts best. That polarisation's ε₁ first rises through zero at 3.11 eV, but with an ε₂ of 4.6 that is too damped to count as a plasmon. With such a loss a zero counts only if its width is under a fifth of its energy, and this one's width is 1.38 eV. The lowest zero that is sharp, or has little loss, is the plasmon at 12.97 eV.", "Up to 8 eV, the mean ε₂ of the transitions between bands has a local peak of 9.4 at 4.5 eV. For light polarised in the direction in which the crystal conducts best, the ε₂ of the transitions between bands is already over 1 at 0.3 eV, the lowest energy that is looked at, so no onset is given. A clear window, in which it stays under 1 just above the plasmon, is looked for only where the plasmon lies under 5 eV.", "At 633 nm, depending on the polarisation, the reflectance runs from 56 to 60%, a contrast of 3 points by the unrounded values.", "Between 0.5 and 5 eV, a small sphere of it in water absorbs with its most prominent peak at 3.16 eV, where its cross-section for each volume is 41 μm² per μm³ and ε is −1.4 + 4.9i for the polarisation that absorbs most. By 5 eV that cross-section has risen further, to 53. The sphere's plasmon needs ε₁ near −3.5 and a small ε₂.", "From 4.90 eV to 5.62 eV, ε₁ is negative for one polarisation and positive for another, and that is the widest of several such stretches. But to count as hyperbolic it has to be larger in size than ε₂ in both, and no such range is 0.05 eV wide. Within that stretch it comes nearest at 5.28 eV, where ε is −2.0 + 10i along b and 1.1 + 7.7i at 28° from a."]}, "run_times": {"this_property": ["r²SCAN single point with independent-particle optics (8 atoms, 324 k-points, 82 empty bands, k·p interpolation between the k-points): 23 min on 4 vCPUs (AMD EPYC)."]}}